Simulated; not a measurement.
{"material": "amorphous SiO₂/largely crystalline HfO₂ with an oxide layer of 50% Po and 50% Y, at 3.6×10¹⁴ cations/cm²", "family": "thinner and thicker dipole layers between amorphous silica and largely crystalline hafnia", "design": {"dopant": "Y", "codopant": "Po", "share": 50, "cations": 4}, "added_cations_1e14_per_cm2": {"Po": 1.81, "Y": 1.81}, "method": "Learned potentials made this structure. NEP89 quenched the two films, and PET-MAD relaxed them, and then, with every mass set to 25 u, melted the middle of the stack at 5000 K, held it at 3200 K for 4.5 ps, cooled it to 1400 K in 9 ps and then to 100 K, and relaxed it. r²SCAN at 500 eV (PAW, Γ point, dipole correction) then relaxed it for up to 12 steps, towards 0.12 eV/Å. Atoms tagged 0 stayed where the potentials put them, and those tagged 2 moved as one body. The undoped stacks' and crystalline oxides' values were calculated beforehand in the DFT code, with the same PAW files. A threshold shift is the vacuum step of a blank, which is the same stack with a layer of HfO₂, less this stack's. The blank's layer has as many cations as this one. What HSE06 adds to the blank is taken from a blank with eight. No cell was tested for whether bonds still join the silica to the hafnia.", "check_against_measurements": "At this dose the method failed its check. With La, Al and Y, mean shifts from the blank were 0.165 V off, where predicting no shift gives 0.166, though the three came out in the measured order. From the stack with no layer, which wasn't the check's zero, they were 0.05 V off. The measured values were interpolated or scaled from other doses, and the other elements and quantities are unchecked at this one. No measured shift was compared for Po. Measured with Y alone, in other stacks: −0.14 V for 0.1 nm of its oxide, and −0.22 V for 0.7 nm (Zheng et al., IEEE Transactions on Electron Devices, 2022).", "limits": "There is no silicon channel, gate metal or fixed charge, and the layer was put at the interface by hand. The potentials have no explicit long-range electrostatics. PET-MAD's energies favour large dipoles more than r²SCAN's do, so it probably exaggerates differences between layers. The slab's free faces can set its gap. The melt's height is fixed by an assumed volume for each oxide, which the added thickness mostly repeats.", "note": "This is one small glass. Its step scatters from glass to glass by 0.6 to 1.2 V, depending on the layer, so only the mean of many is a prediction. A state's shares are as the DFT code divides it among the atoms, and another division would give other shares.", "zero_of_the_shifts": "The blank only adds HfO₂ to HfO₂, which should shift nothing, yet its vacuum step lies 0.21 ± 0.05 V from that of the stack with no layer, for an unknown cause. So the zero of these shifts is unsure by about that much, and those from the blank were mostly more negative than the measured ones.", "threshold_shift_of_all_cells_V": {"mean": -0.517, "standard_error": 0.073, "cells": 127, "mean_from_the_stack_with_no_layer": -0.297}, "r2SCAN": {"vacuum_step_hafnia_less_silica_eV": -1.085, "slab_gap_eV": 4.276, "highest_filled_state_shares": {"O": 0.95, "Si": 0.0, "Hf": 0.04, "Y": 0.0, "Po": 0.01}, "lowest_empty_state_shares": {"O": 0.47, "Si": 0.01, "Hf": 0.12, "Y": 0.0, "Po": 0.4}, "threshold_shift_V": -0.286, "largest_force_left_eV_per_angstrom": 0.088, "dopants": {"Po": {"effective_coordination_number": 4.07, "oxygen_bond_angstrom": 2.084, "share_of_its_oxygens_on_Si": 0.25, "share_of_its_oxygens_on_Hf": 0.75}, "Y": {"effective_coordination_number": 5.71, "oxygen_bond_angstrom": 2.275, "share_of_its_oxygens_on_Si": 0.36, "share_of_its_oxygens_on_Hf": 0.64}}, "Si_O_Si_bridges": 43, "oxygens_on_one_Si": 10, "O_O_bonds": 0}, "structure_from_the_learned_potentials": {"cell_angstrom": [10.5, 10.5, 28.0], "elements": "O O O O O O O O O Si O O Si Si O Si Si Si O O O O O O O Si O O O O O Si O O O O O O O O O O Si Si Si O Si O O O Si O O O Si Si O O Si Si Si O Si O Si Si O O Si O Si Si O Hf O O O O O O O Hf Hf O O O Hf Hf O Hf O O O Hf Hf O Hf O O O Hf O O O O O O Hf O O O O Hf O O Hf O Hf Hf O O O O Hf O Hf O O O O O Hf O Hf Hf O Hf Hf O Hf O Hf O O O O Y O O Po Y Po O O O", "tags": "10010001001010111010110111011000110111100011001000000010111011111011000022212112122111212112221111111212121121222111112212211211122222122122212211111111111", "positions_angstrom": [[2.184, 2.695, 10.113], [7.977, 2.748, 6.854], [0.426, 9.484, 7.436], [5.008, 8.607, 13.404], [2.584, 2.646, 5.726], [4.185, 0.449, 6.188], [9.515, 9.741, 5.25], [1.845, 5.428, 9.971], [2.039, 4.202, 7.753], [7.746, 1.691, 8.05], [9.724, 9.538, 9.795], [6.371, 1.012, 7.593], [3.167, 1.901, 9.083], [0.568, 9.525, 5.81], [8.354, 4.949, 15.536], [5.089, 4.367, 9.26], [1.517, 4.034, 10.764], [9.56, 9.828, 8.224], [6.336, 10.299, 10.137], [1.297, 8.131, 5.313], [8.604, 5.935, 10.193], [3.862, 0.578, 9.729], [8.597, 4.931, 5.613], [9.374, 8.893, 12.306], [7.504, 2.143, 9.582], [2.649, 3.25, 13.456], [0.085, 3.268, 6.225], [0.199, 6.535, 11.725], [5.135, 4.207, 10.883], [8.351, 9.051, 7.469], [9.152, 0.88, 8.054], [5.559, 10.349, 6.846], [4.159, 2.968, 13.038], [10.399, 4.028, 10.765], [2.138, 6.81, 7.488], [3.396, 4.85, 17.684], [0.291, 10.3, 14.282], [6.002, 1.846, 11.714], [1.99, 4.178, 12.297], [9.245, 4.48, 8.196], [2.243, 1.184, 7.879], [7.773, 6.522, 7.564], [9.625, 5.359, 11.329], [5.136, 7.92, 11.809], [9.147, 3.828, 6.688], [1.614, 5.299, 5.43], [5.462, 3.296, 12.192], [8.038, 7.598, 5.227], [1.598, 0.23, 5.477], [6.657, 4.666, 8.823], [1.607, 3.85, 6.234], [4.051, 5.562, 8.746], [10.165, 6.702, 6.593], [6.602, 9.758, 5.706], [7.012, 1.116, 10.741], [1.216, 6.734, 6.153], [1.919, 1.798, 13.439], [6.701, 7.863, 11.61], [4.886, 9.823, 9.606], [2.69, 1.112, 6.31], [4.798, 7.016, 13.992], [4.439, 6.54, 12.43], [9.572, 10.127, 11.288], [4.332, 8.644, 10.595], [0.514, 1.069, 13.272], [8.066, 5.465, 8.744], [4.402, 2.95, 8.704], [8.301, 0.593, 11.556], [8.619, 6.443, 6.191], [5.19, 9.317, 8.078], [2.451, 5.576, 8.501], [8.099, 9.102, 5.857], [5.513, 4.12, 20.956], [4.043, 7.621, 22.343], [2.748, 2.374, 22.718], [7.913, 2.205, 15.471], [5.19, 9.37, 22.769], [0.266, 7.73, 17.217], [3.714, 2.261, 18.605], [8.042, 4.122, 20.766], [5.654, 7.959, 17.098], [6.63, 5.87, 21.247], [1.379, 2.373, 21.243], [0.791, 2.346, 19.178], [8.218, 7.529, 16.864], [1.004, 6.451, 14.898], [1.38, 9.372, 21.241], [2.436, 5.459, 16.106], [10.441, 2.37, 22.77], [4.781, 0.701, 18.884], [8.973, 5.675, 18.264], [2.748, 9.375, 22.716], [2.746, 5.876, 22.717], [4.043, 0.62, 22.346], [10.419, 4.172, 18.633], [5.881, 0.633, 17.229], [4.703, 3.973, 18.773], [3.618, 9.609, 18.517], [5.663, 5.949, 19.036], [6.236, 2.333, 19.229], [7.301, 9.293, 17.381], [2.793, 7.622, 20.759], [0.96, 9.441, 19.098], [5.188, 5.87, 22.768], [0.364, 0.511, 11.741], [7.997, 5.873, 22.722], [8.946, 2.729, 18.324], [8.298, 3.652, 14.041], [0.263, 4.123, 20.957], [2.9, 7.342, 17.655], [0.264, 7.623, 20.956], [10.441, 9.372, 22.769], [9.294, 7.622, 22.349], [8.886, 9.252, 18.809], [0.26, 0.527, 16.945], [7.176, 2.289, 17.374], [5.98, 3.912, 17.163], [9.745, 7.431, 18.945], [4.042, 4.12, 22.347], [8.043, 0.622, 20.764], [9.339, 7.38, 14.319], [7.999, 2.374, 22.723], [8.044, 7.621, 20.764], [9.286, 0.644, 15.496], [0.786, 5.933, 19.281], [6.63, 2.372, 21.248], [6.122, 9.31, 19.19], [0.548, 4.757, 16.808], [7.896, 9.755, 15.287], [2.793, 0.622, 20.76], [5.515, 0.622, 20.956], [9.296, 0.62, 22.347], [0.264, 0.622, 20.952], [1.378, 5.874, 21.242], [4.643, 7.747, 18.761], [5.19, 2.371, 22.773], [6.631, 9.372, 21.246], [9.946, 0.771, 18.732], [5.517, 7.621, 20.955], [9.293, 4.121, 22.35], [7.999, 9.374, 22.721], [9.775, 6.29, 16.075], [2.79, 4.122, 20.762], [10.44, 5.872, 22.771], [8.962, 4.917, 12.698], [9.782, 2.038, 13.811], [7.489, 8.346, 13.574], [3.728, 6.633, 15.08], [6.285, 6.673, 14.548], [1.918, 9.116, 17.321], [6.619, 5.986, 16.692], [0.523, 7.791, 13.28], [6.554, 3.838, 13.228], [8.359, 0.575, 17.401], [2.584, 3.937, 14.888]]}, "structure_after_r2SCAN": {"cell_angstrom": [10.5, 10.5, 28.0], "elements": "O O O O O O O O O Si O O Si Si O Si Si Si O O O O O O O Si O O O O O Si O O O O O O O O O O Si Si Si O Si O O O Si O O O Si Si O O Si Si Si O Si O Si Si O O Si O Si Si O Hf O O O O O O O Hf Hf O O O Hf Hf O Hf O O O Hf Hf O Hf O O O Hf O O O O O O Hf O O O O Hf O O Hf O Hf Hf O O O O Hf O Hf O O O O O Hf O Hf Hf O Hf Hf O Hf O Hf O O O O Y O O Po Y Po O O O", "tags": "10010001001010111010110111011000110111100011001000000010111011111011000022212112122111212112221111111212121121222111112212211211122222122122212211111111111", "positions_angstrom": [[2.152, 2.703, 10.107], [7.977, 2.748, 6.854], [0.426, 9.484, 7.436], [4.83, 8.656, 13.34], [2.584, 2.646, 5.726], [4.185, 0.449, 6.188], [9.515, 9.741, 5.25], [1.825, 5.433, 9.967], [2.039, 4.202, 7.753], [7.746, 1.691, 8.05], [9.715, 9.551, 9.804], [6.371, 1.012, 7.593], [3.147, 1.914, 9.088], [0.568, 9.525, 5.81], [8.13, 5.041, 15.536], [5.085, 4.372, 9.265], [1.465, 4.039, 10.75], [9.56, 9.828, 8.224], [6.257, 10.342, 10.186], [1.297, 8.131, 5.313], [8.582, 5.948, 10.191], [3.823, 0.583, 9.732], [8.597, 4.931, 5.613], [9.23, 8.879, 12.296], [7.474, 2.155, 9.574], [2.519, 3.242, 13.472], [0.085, 3.268, 6.225], [0.101, 6.481, 11.846], [5.083, 4.223, 10.89], [8.351, 9.051, 7.469], [9.152, 0.88, 8.054], [5.559, 10.349, 6.846], [3.994, 2.871, 12.966], [10.351, 4.033, 10.722], [2.138, 6.81, 7.488], [3.21, 4.991, 17.682], [0.062, 10.311, 14.363], [6.044, 1.935, 11.78], [1.875, 4.161, 12.302], [9.245, 4.48, 8.196], [2.243, 1.184, 7.879], [7.773, 6.522, 7.564], [9.554, 5.323, 11.344], [5.01, 7.906, 11.787], [9.147, 3.828, 6.688], [1.614, 5.299, 5.43], [5.337, 3.33, 12.226], [8.038, 7.598, 5.227], [1.598, 0.23, 5.477], [6.657, 4.666, 8.823], [1.607, 3.85, 6.234], [4.051, 5.562, 8.746], [10.165, 6.702, 6.593], [6.602, 9.758, 5.706], [6.966, 1.161, 10.751], [1.216, 6.734, 6.153], [1.724, 1.825, 13.574], [6.579, 7.839, 11.633], [4.844, 9.829, 9.598], [2.69, 1.112, 6.31], [4.603, 7.092, 13.991], [4.3, 6.55, 12.435], [9.5, 10.121, 11.3], [4.265, 8.624, 10.534], [0.325, 1.086, 13.365], [8.066, 5.465, 8.744], [4.392, 2.95, 8.716], [8.246, 0.604, 11.546], [8.619, 6.443, 6.191], [5.19, 9.317, 8.078], [2.451, 5.576, 8.501], [8.099, 9.102, 5.857], [5.12, 4.232, 21.003], [3.65, 7.732, 22.39], [2.354, 2.485, 22.765], [7.657, 2.266, 15.493], [4.797, 9.482, 22.816], [-0.058, 7.852, 17.296], [3.427, 2.385, 18.646], [7.649, 4.233, 20.813], [5.374, 8.04, 17.143], [6.236, 5.982, 21.294], [0.986, 2.485, 21.29], [0.477, 2.448, 19.224], [7.957, 7.632, 16.96], [0.791, 6.597, 15.017], [0.987, 9.484, 21.288], [2.233, 5.524, 16.097], [10.048, 2.482, 22.817], [4.471, 0.8, 18.903], [8.664, 5.721, 18.232], [2.355, 9.487, 22.763], [2.353, 5.988, 22.764], [3.65, 0.732, 22.393], [10.129, 4.261, 18.663], [5.611, 0.715, 17.263], [4.46, 4.071, 18.803], [3.298, 9.717, 18.528], [5.392, 6.06, 19.096], [5.939, 2.43, 19.254], [7.008, 9.4, 17.438], [2.4, 7.734, 20.806], [0.646, 9.598, 19.144], [4.795, 5.981, 22.816], [0.272, 0.488, 11.838], [7.604, 5.985, 22.769], [8.658, 2.837, 18.334], [8.065, 3.712, 14.091], [-0.13, 4.234, 21.004], [2.598, 7.437, 17.672], [-0.129, 7.734, 21.003], [10.048, 9.484, 22.816], [8.901, 7.733, 22.396], [8.564, 9.358, 18.881], [-0.003, 0.619, 16.992], [6.9, 2.372, 17.401], [5.741, 4.016, 17.198], [9.362, 7.508, 18.983], [3.649, 4.231, 22.394], [7.65, 0.734, 20.811], [9.115, 7.405, 14.338], [7.606, 2.485, 22.77], [7.651, 7.732, 20.811], [9.031, 0.706, 15.544], [0.41, 6.05, 19.322], [6.237, 2.484, 21.296], [5.789, 9.42, 19.23], [0.332, 4.843, 16.845], [7.653, 9.813, 15.327], [2.4, 0.734, 20.807], [5.122, 0.734, 21.003], [8.902, 0.732, 22.394], [-0.129, 0.734, 20.999], [0.985, 5.985, 21.29], [4.326, 7.843, 18.774], [4.796, 2.482, 22.82], [6.238, 9.483, 21.293], [9.666, 0.852, 18.776], [5.124, 7.732, 21.002], [8.9, 4.233, 22.397], [7.606, 9.486, 22.768], [9.54, 6.374, 16.134], [2.397, 4.234, 20.809], [10.047, 5.984, 22.818], [8.817, 4.787, 12.645], [9.576, 2.054, 13.864], [7.308, 8.422, 13.587], [3.49, 6.738, 15.049], [6.077, 6.794, 14.602], [1.588, 9.195, 17.369], [6.379, 6.078, 16.75], [0.31, 7.818, 13.334], [6.294, 3.97, 13.345], [8.089, 0.665, 17.438], [2.488, 4.01, 14.871]]}, "run_times": ["melt and quench of 2 cells with the learned potential PET-MAD, 64 runs (155 atoms): 2,011 to 4,575 s each on 4 vCPUs (AMD EPYC, Intel Xeon).", "r²SCAN relaxation, 128 runs (155 atoms): 317 to 1,698 s each on 16 vCPUs (AMD EPYC, Intel Xeon).", "HSE06 single point, 4 runs (155 atoms): 602 to 861 s each on 16 vCPUs (AMD EPYC)."]}